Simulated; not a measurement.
{"formula": "Cs6Au5H", "space_group": "C2/m", "property": "orbital make-up of the electronic states", "method": {"name": "r²SCAN, with Löwdin's projections of the states", "program": "our DFT code", "known_error": "In our tests on 61 crystals, our DFT code and VASP agreed within 0.05 eV on a centre and 1 point on a share nine times in ten, but another choice of orbitals often changes a share by 10 to 60% of itself, and typically moves a centre by 0.1 eV, or by 0.3 for an early metal's d and 0.7 for a metal's p."}, "notes": ["Our DFT code projects the states on free atoms' orbitals, made orthogonal by Löwdin's method, and our own script averages over energy, so counts and shares are approximate.", "A shell's centre is the mean energy of the middle 80% of its filled states, over all its element's atoms, and its marks are the means around their 10% and 90% points. Its count includes its share of the bonds, so a formally empty shell has one too.", "Energies are from the valence-band top, and states are counted down to −12 eV, or −17 for Cs 5p. A shell may have gaps between its marks, so its centre is a mean and needn't be a level. Weight in a distant band can pull a mark far out, and the centre too.", "The shares of the highest filled and the lowest empty state are means over any states that are degenerate with them. Those within 0.3 eV can differ, since a flatter band nearby can outweigh that state.", "The empty d shell of Cs isn't projected on, so the other atoms' shares take in part of that weight.", "These states are calculated without spin–orbit coupling, which would split Au 5d and Cs 5p.", "The remaining notes are on the crystal's structure and ground state.", "In an intermetallic compound, boride, carbide or silicide of a transition metal, the gap in r²SCAN can be too wide as well as too narrow."], "caution": "Some of these results are doubtful; see the notes after them.", "values": {"filled_shells": {"Cs 5p": {"electrons_per_atom": 6.0, "centre_eV": -8.2, "lower_mark_eV": -8.4, "upper_mark_eV": -8.1}, "Au 5d": {"electrons_per_atom": 10.0, "centre_eV": -1.84, "lower_mark_eV": -2.0, "upper_mark_eV": -1.7}, "H 1s": {"electrons_per_atom": 1.6, "centre_eV": -0.09, "lower_mark_eV": -0.3, "upper_mark_eV": 0.0}}, "shares_within_0.3_eV_of_the_valence_band_top_percent": {"H 1s": 76, "the rest": 24}, "shares_within_0.3_eV_of_the_conduction_band_bottom_percent": {"H 1s": 1, "the rest": 99}, "shares_of_the_highest_filled_state_percent": {"H 1s": 77, "the rest": 23}, "shares_of_the_lowest_empty_state_percent": {"the rest": 100}}, "structure": {"cell": {"a": 8.775, "b": 15.145, "c": 8.738, "beta": 109.53}, "sites": [["Cs", "4i", 0.2674, 0, 0.7419], ["Cs", "8j", 0.2358, 0.3431, 0.7379], ["Au", "2a", 0, 0, 0], ["Au", "4g", 0, 0.3258, 0], ["Au", "4h", 0, 0.1653, 0.5], ["H", "2d", 0, 0.5, 0.5]], "relaxed_in": "r²SCAN", "starting_structure": "a calculated one from the Alexandria database"}, "ground_state": {"method": "r²SCAN", "program": "our DFT code", "energy_above_hull_meV_per_atom": 64, "magnetic_order": "none"}, "notes_on_the_results": {"notes": ["The highest energy at which Cs 5p holds most of the states is −8.02 eV, and the next band begins 5.95 eV above that.", "The rest of the states lies in shells that aren't named, such as most elements' outer s, or in no orbital, as between the atoms. At the conduction-band bottom it is so large that the named shells are a poor description. Most metals' empty p shells aren't projected on, so their neighbours' counts and shares take in part of that weight."]}, "run_times": {"this_property": ["Our DFT code, r²SCAN single point with density of states (12 atoms, 48 k-points, 448-point k-mesh for the density of states): 56 s on 16 vCPUs (Intel Xeon)."]}}